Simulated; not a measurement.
{"formula": "YFe5P3", "space_group": "Pnma", "property": "altermagnetism and spin splitting", "method": {"name": "r²SCAN", "program": "The DFT code and BoltzTraP2 26.3.1", "known_error": "Its classing of a given order agreed with a second analysis for all 137 antiferromagnets in our tests, and r²SCAN overstated the largest splitting by 40% in the one metal that we set against photoemission (Yang et al., arXiv:2405.12575)."}, "notes": ["A mean splitting is over a k-mesh with points where symmetry allows no splitting, which in our tests made it typically 5% too low, and can hide most of a small one.", "The remaining notes are on the crystal's structure and ground state.", "r²SCAN puts the magnetic metals Cr, Fe and Co too low in energy beside many of their compounds, so one that has been made can seem unstable, most of all where that element is among its competing phases.", "r²SCAN can give a metal moments that are too large, or that the real one lacks, and can choose the wrong order."], "structure": {"cell": {"a": 12.294, "b": 3.625, "c": 10.748}, "sites": [["Y", "4c", 0.2078, 0.25, 0.0873], ["Fe", "4c", 0.1829, 0.25, 0.7896], ["Fe", "4c", 0.19, 0.25, 0.3804], ["Fe", "4c", 0.4353, 0.25, 0.9635], ["Fe", "4c", 0.4764, 0.25, 0.2202], ["Fe", "4c", 0.4964, 0.25, 0.5895], ["P", "4c", 0.1157, 0.25, 0.5879], ["P", "4c", 0.3785, 0.25, 0.7629], ["P", "4c", 0.3798, 0.25, 0.4118]], "relaxed_in": "r²SCAN", "starting_structure": "a calculated one from the Open Quantum Materials Database"}, "values": {"is_altermagnet": true, "largest_spin_moment_within_a_sphere_μB": 2.91, "wave_type": "d", "mean_splitting_in_the_top_1_eV_of_filled_states_eV": 0.019, "mean_splitting_in_the_bottom_1_eV_of_empty_states_eV": 0.012, "largest_splitting_in_those_filled_states_eV": 0.135, "largest_spin_polarisation_of_a_current_percent": 6, "is_clearly_below_other_sorts_of_order": null, "best_other_order_less_best_altermagnet_meV_per_magnetic_atom": 11}, "ground_state": {"method": "r²SCAN", "program": "dft", "energy_above_hull_meV_per_atom": 22, "magnetic_order": "antiferromagnetic"}, "notes_on_the_results": {"notes": ["In the calculated order, spins are parallel out to 2.77 Å, and opposed in all of the Fe3–Fe4 pairs at 2.80 Å and in all of the Fe2–Fe4 pairs at 2.84 Å. An element's sites are numbered as they come in the structure. The real crystal's pattern can be another.", "It is an altermagnet, of d-wave type. No translation or inversion takes one spin's atoms to the other's, but a twofold screw rotation does. So the two spins' bands are split, with a sign that changes across two surfaces through Γ. Of the orders that were searched, the best that isn't an altermagnet lies 11 meV per Fe higher. An order that alternates from cell to cell is no altermagnet. For each of the 7 distinct ways to double the cell, the one that is most like this order was also run, with no atom moved from this order's own relaxed structure. The lowest of those, which alternates across the (100) planes, lies 26 meV per Fe higher. The energy that is given for the best other order counts the lowest of the doubled cells too.", "The splittings leave out spin–orbit coupling, and are between each band and the same band of the other spin at its k-point. The largest splitting found in the top 1 eV of the filled states is 0.13 eV, between −0.86 and −0.73 eV from the Fermi level, at a point near k = (0.33, 0.33, 0.2). Bands are paired in order of energy, which understates a splitting where they cross. By BoltzTraP2, at 300 K and with one relaxation time for both spins, a current is polarised by up to 6%, one way along [1 0 1] and the other way along [1 0 −1]. Here k is in the reciprocal axes of the conventional cell."]}, "run_times": {"this_property": ["BoltzTraP2, band interpolation and Boltzmann transport for one spin (36 atoms, 19 bands, 128 irreducible k-points): 4 s on 16 vCPUs (AMD EPYC).", "r²SCAN single point, 8 runs (spin-polarised): from 47 s (36 atoms, 96 k-points) to 8.3 min (72 atoms, 48 k-points) on 16 vCPUs (AMD EPYC), summing to 37 min.", "Together these used 10 vCPU-hours."]}}